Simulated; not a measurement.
{"formula": "Li3Ca2RuO6", "space_group": "C2/m", "property": "magnetic ground state among collinear orders", "method": {"name": "r²SCAN", "program": "dft", "known_error": "On insulators without a U in our tests, it told rightly whether a magnet has a net moment or is an antiferromagnet in 124 of 135, missed measured ordered moments by 0.4 μB on average, and gave an order to 9 of 22 that really have none. Its competing phases and elements may have used any of our builds. Put on one zero, their energies agreed within 0.13 meV per atom in nine of ten, but about one magnetic run in fifty ended in another state."}, "notes": ["The moments are spins alone, and a site's is that within a sphere whose radius is about 0.4 of its atom's shortest bond. That holds only a third to three quarters of a 4d or 5d ion's spin.", "A label such as O1 counts that element's sites, in the structure's order."], "caution": "Some of these results are doubtful; see the notes after them.", "structure": {"cell": {"a": 5.482, "b": 9.935, "c": 5.162, "beta": 108.27}, "sites": [["Li", "2a", 0, 0, 0], ["Li", "4g", 0, 0.3759, 0], ["Ca", "4h", 0, 0.1699, 0.5], ["Ru", "2d", 0, 0.5, 0.5], ["O", "4i", 0.2713, 0, 0.7317], ["O", "8j", 0.2115, 0.3593, 0.738]], "relaxed_in": "r²SCAN", "starting_structure": "a calculated one from the Alexandria database"}, "values": {"magnetic_order": "antiferromagnetic", "kind_of_order_is_decided_in_this_method": true, "net_moment_μB_per_formula_unit": 0.0, "site_moments_μB": {"Ru": [1.64, -1.64], "O1": [0.11, -0.11], "O2": [0.13, -0.13]}, "list_of_orders": [{"order": "the ground state's order (spins opposed in all of the Ru–Ru pairs at 5.16 Å, all at 5.48 Å and half at 5.67 Å)", "energy_meV_per_magnetic_atom": -5.5}, {"order": "spins opposed in all of the Ru–Ru pairs at 5.16 Å, none at 5.48 Å and all at 5.67 Å", "energy_meV_per_magnetic_atom": -5.4}, {"order": "spins opposed in none of the Ru–Ru pairs at 5.16 Å, all at 5.48 Å and half at 5.67 Å", "energy_meV_per_magnetic_atom": -3.8}, {"order": "spins opposed in all of the Ru–Ru pairs at 5.16 Å, none at 5.48 Å and none at 5.67 Å", "energy_meV_per_magnetic_atom": -3.4}, {"order": "parallel spins", "energy_meV_per_magnetic_atom": 0}]}, "ground_state": {"method": "r²SCAN", "program": "dft", "energy_above_hull_meV_per_atom": 35}, "notes_on_the_results": {"notes": ["By their coarse meshes of k-points, the list's energies can be several meV off.", "Spins are opposed in all of the Ru–Ru pairs at 5.16 Å and in all at 5.48 Å. The spins form alternating (1 1 −1) layers, 4.0 Å apart.", "This is the lowest state found from seven collinear starts. The list's distances and energies, per Ru, are from rougher runs with fewer k-points, on the structure relaxed from parallel spins. With the full k-points, and relaxed only where that promised a gain, this state lies 5.5 meV per Ru below parallel spins. Relaxing this order promised next to no gain, so its structure is the one to which the parallel start relaxed. The list leaves out further states, from −1.9 up.", "Without a U, the gap in r²SCAN of a compound with moments on an open d shell can be several times too narrow.", "The ground state leaves out spin–orbit coupling, which is strong on Ru, and can change or remove the moments, and with them the order and any gap."]}}